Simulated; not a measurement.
{"formula": "Cs2Hg2ThI6", "space_group": "C2/m", "property": "Bader charges", "method": {"name": "r²SCAN+rVV10, with Bader's analysis of the density", "program": "our DFT code", "known_error": "In our tests on over 100 crystals, our DFT code's and VASP's mean charges of an element differed by 0.01 e in the median, and by about 0.3 e at most, in perchlorates, where our DFT code's match a calculation with all the electrons."}, "notes": ["A Bader charge is not an oxidation state: in a salt it's usually smaller, and in an alloy it also counts how the atoms share the space.", "Our own script averages the atoms' charges, and gives any maximum of the density on a bond between two like atoms of a non-metal or metalloid to those atoms.", "The values leave out spin–orbit coupling.", "The remaining notes are on the crystal's structure and ground state.", "The gap of a halide in r²SCAN+rVV10 is typically 25 to 35% too narrow, by our tests."], "caution": "The crystal's structure or ground state is in some doubt; see the notes after the results.", "values": {"mean_charges_e": {"Cs": 0.84, "Hg": -0.07, "Th": 2.25, "I": -0.63}, "mean_basin_volumes_Å3": {"Cs": 42.5, "Hg": 42.6, "Th": 23.1, "I": 51.6}}, "structure": {"cell": {"a": 9.225, "b": 17.224, "c": 7.498, "beta": 120.71}, "sites": [["Cs", "4g", 0, 0.3216, 0], ["Hg", "4h", 0, 0.192, 0.5], ["Th", "2a", 0, 0, 0], ["I", "4i", 0.2046, 0, 0.7794], ["I", "8j", 0.2453, 0.1271, 0.2791]], "relaxed_in": "r²SCAN+rVV10", "starting_structure": "a calculated one from the Alexandria database"}, "ground_state": {"method": "r²SCAN+rVV10", "program": "our DFT code", "energy_above_hull_meV_per_atom": 114, "magnetic_order": "none"}, "notes_on_the_results": {"notes": ["The remaining notes are on the crystal's structure and ground state.", "The crystal's relaxation moved far from the starting structure.", "The crystal's strongest bonds, judged by their lengths, formed layers before its relaxation, and now form a three-dimensional network."]}, "run_times": {"this_property": ["Our DFT code, r²SCAN+rVV10 single point with Bader charges (11 atoms, 80 k-points): 31 s on 16 vCPUs (Intel Xeon)."]}}